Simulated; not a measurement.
{"defect": "Sn in place of Ga", "place": "1.4 Å into the amorphous InGa₃Zn₂O₈ from interface 1, amorphous InGa₃Zn₂O₈ under amorphous HfO₂", "stack": "amorphous HfO₂ on amorphous InGa₃Zn₂O₈", "series": ["Sn on the Ga site of amorphous InGa₃Zn₂O₈ in a stack of amorphous HfO₂ on amorphous InGa₃Zn₂O₈, by its depth at interface 1, amorphous InGa₃Zn₂O₈ under amorphous HfO₂"], "model": "The clean cell has 260 atoms and is 11.0 × 11.0 Å in the plane. It repeats 14 Å of amorphous InGa₃Zn₂O₈ and 12 Å of amorphous HfO₂, with no vacuum. The periodic stack has 14 Å of amorphous InGa₃Zn₂O₈ and 12 Å of amorphous HfO₂, with two abrupt interfaces and no hydrogen. Both glasses were melted and quenched together, with walls to keep their cations from mixing, on the learned potential NEP89, and then annealed on the learned potential PET-MAD, while a restraint kept the layers from polarising along the normal. This one was chosen from 8 that r²SCAN relaxed, by their energies, gaps, built-in fields and odd coordinations. It was quenched as InGaZnO₄, and Ga then replaced half of the In, evenly in depth and on the sites with fewer neighbours. r²SCAN aged it by keeping whichever of 601 local disturbances lowered it, and relaxed its atoms and its period at a fixed area. The glass rearranged on that replacement, with atoms moving by up to 2.3 Å, so a site may have other neighbours than in the InGaZnO₄ stack. It is one model of many possible local structures.", "method": "Plane-wave PAW DFT in our DFT code, with waves that fade out about a cutoff of 510 eV and end at 561, the one k-point (¼, ¼, ¼) and 0.01 eV of Gaussian smearing. The meta-GGA r²SCAN and the screened hybrid HSE06 each relaxed all the atoms, at a fixed lattice. The learned potential PET-MAD, which knows no charge, relaxed 46 starts near this site and proposed 10 forms. Rough neutral single points, and then the relaxed states' orbitals, suggested which charges could be stable with the Fermi level between about 0.0 and 4.5 eV on HSE06's scale below. No charge past ±4 was tried, nor past ±2 in a cell that differs from the clean one only by an O atom or an added H. r²SCAN relaxed the likeliest forms, and some that were built by rule, with the charge +1 or 0. In each charge that it held, it also relaxed any new form among the lowest two that another learned potential found from those forms and 32 or more distortions. That search had two rounds, whose starts and forms are counted together, repeats included. The second had more and other distortions, and handed up to twice as many forms to r²SCAN. HSE06 relaxed the lowest of them and further starts, with the charge +1 or 0. Each charge's lowest state was then solved again, in every functional, with a free spin and a search for lower electronic states. A charge counts only if it stays at the defect. Its periodic images are removed by this study's own solution of Komsa and Pasquarello's model, with a Gaussian charge and a fitted dipole between layers of calculated permittivity, lined up at the far atoms. As a check, HSE06 relaxed each state again in a cell of twice the area, without that search. A layer's band edges are calculated apart, in the same functional on a k-mesh, and lined up by the potential at its inner atoms. They are the bulk material's, and lack a thin layer's confinement, though a monolayer's are those of the lone sheet. A crystal's have r²SCAN's shift from spin–orbit coupling, which nothing else has, and a glass's lie in the tails of its bands. No energy has vibrations or temperature.", "known_errors": "Against 10 measured levels of dangling bonds at Si and SiC under SiO₂, HSE06 was 0.58 eV off on average (28% of the gap). That failed our check, as it did no better between like cases than predicting no change. On Si its +1/0 levels were on average 0.31 eV too low (28%), and its 0/−1 levels 0.13 eV too high (12%). On SiC those of a C adatom over a second-layer C, which may not be the measured centre, were 2.01 eV too high (62%). Against 46 measured levels of main-group defects in bulk crystals, placed in the middle of such stacks' channels, HSE06 gave a value for 43, and was 0.13 eV off on average (7% of the gap). That missed our marks, but beat predicting no change between like cases. Against 24 measured levels of transition metals placed likewise, HSE06 was 0.18 eV off on average (13% of the gap). That passed our check. Against 9 measured levels in insulators, which are less surely assigned, HSE06 gave a value for 7, and was 0.54 eV off on average (8% of the insulator's calculated gap), mostly too low. That missed our marks, but beat predicting no change between like cases. Against 36 measured valence offsets at insulators, HSE06 was 0.73 eV off on average (36% of their size), mostly too low. That missed our marks, but beat predicting no change between like cases. HSE06's isotropic hyperfine couplings were a median of 22% from 9 measured ones. That missed our marks, but beat predicting no change between like cases. A 4×4 k-mesh moved r²SCAN's formation energies of seven defects by up to 0.03 eV (about 1%) in a stack on Si that is 12 Å wide, and a Si vacancy's by 0.18 eV (about 5%) in one of 11 Å. The search for forms had one round unless the method says two, and it can miss a lower one, above all in a glass. After one round, a harder search put some charge over 0.1 eV lower in r²SCAN in 18 of 70 random defects, by 0.55 eV on average (19% of those formation energies) and up to 1.3. After two, a third round did so in 8 of 50 others, by 0.47 eV on average (23% of those formation energies) and up to 1.0. A state with fewer than two unpaired electrons had our DFT code's light search for lower electronic states, and its standard one lowered none of 180 such states. In 139 defects, VASP's r²SCAN levels on the same structures differed by 0.02 eV on average (0.8% of the first layer's HSE06 gap).", "notes": ["In HSE06 these atoms have left their sites in the clean stack, by up to 1.6 Å: in charge +1, Zn42. The energies and levels of such a charge include that rearrangement.", "In charge +1 the atoms ended in different forms in HSE06 and r²SCAN, so part of their difference is one of structure.", "In HSE06's charge +1 the stack has rebonded well beyond the defect, and an atom over 5 Å away has moved by over 1 Å. Its energy and levels include that rearrangement.", "In HSE06's charge +1 the atoms that have moved or rebonded reach nearly or right across the cell, so that form may need its own periodic images. ", "None of the other charges that were tried gave HSE06 a deep level in that range. This cell can't show a shallow level.", "In HSE06 the valence band of amorphous HfO₂ reaches into the gap of amorphous InGa₃Zn₂O₈, to 0.52 eV, so a level or a Fermi level under that lies in that band."], "conventions": "Edges, levels and orbitals count from each functional's own valence edge of amorphous InGa₃Zn₂O₈, where that layer comes nearest to the defect. A formation energy has the Fermi level there, and exchanges atoms with grey Sn and α-Ga. A solid element has its r²SCAN structure, a dense k-mesh, and no spin unless it's Cr, Mn, Fe, Co or Ni. A hybrid's energy for a metal is a doubtful zero, as the program often warned there of an unstable state, and its search lowered Co and Ni by 0.1 to 0.3 eV an atom. Atoms keep their numbers in the clean stack. The near atoms' places count from the defect's centre, with z across the layers. Each is at its periodic image nearest that, so a bond may cross the cell's edge. An IAO charge is an atom's charge in our DFT code's intrinsic atomic orbitals.", "the_site_in_the_clean_stack_in_HSE06": {"atoms": [{"atom": "Ga15", "bonds_angstrom": ["O 1.899", "O 1.912", "O 1.930", "O 1.989", "O 1.998"], "iao_charge": 1.03}]}, "band_edges_eV": {"HSE06": {"amorphous InGa₃Zn₂O₈": {"valence": 0.0, "conduction": 2.86}, "amorphous HfO₂": {"valence": 0.52, "conduction": 6.07}}, "HISS": {"amorphous InGa₃Zn₂O₈": {"valence": 0.0, "conduction": 3.81}, "amorphous HfO₂": {"valence": 0.55, "conduction": 6.91}}, "TASK": {"amorphous InGa₃Zn₂O₈": {"valence": 0.0, "conduction": 2.71}, "amorphous HfO₂": {"valence": 0.38, "conduction": 5.7}}, "r²SCAN": {"amorphous InGa₃Zn₂O₈": {"valence": 0.0, "conduction": 1.71}, "amorphous HfO₂": {"valence": 0.41, "conduction": 4.86}}}, "lowest held charges as the Fermi level rises through the gap of amorphous InGa₃Zn₂O₈": {"HSE06": ["+1"], "HISS": ["+1"], "TASK": ["+1"], "r²SCAN": ["+1"]}, "charge_states": [{"charge": "+1", "formation_energy_eV": {"HSE06": -1.91, "HISS": -2.37}, "in_HSE06": {"net_spin_moment_mu_B": 0, "atoms": [{"atom": "Sn261", "bonds_angstrom": {"O218": 2.024, "O195": 2.03, "O76": 2.069, "O82": 2.079, "O182": 2.114, "O237": 2.15}, "iao_charge": 1.7}, {"atom": "Ga2", "bonds_angstrom": {"O90": 1.854, "O212": 1.906, "O249": 1.949, "O78": 1.959, "O91": 2.068}, "iao_charge": 1.06, "iao_charge_in_the_clean_stack": 1.06}, {"atom": "O195", "bonds_angstrom": {"Sn261": 2.03, "Hf143": 2.219, "Hf144": 2.32}, "bond_angles_degrees": [94.4, 96.2, 101.5], "iao_charge": -0.84, "iao_charge_in_the_clean_stack": -0.8}, {"atom": "Ga3", "bonds_angstrom": {"O80": 1.886, "O95": 1.949, "O105": 1.974, "O78": 2.022, "O249": 2.023}, "iao_charge": 1.04, "iao_charge_in_the_clean_stack": 1.04}, {"atom": "O101", "bonds_angstrom": {"Ga22": 1.825, "Zn42": 2.013, "Zn45": 2.042}, "bond_angles_degrees": [94.7, 98.2, 143.8], "iao_charge": -1.06, "iao_charge_in_the_clean_stack": -0.92}, {"atom": "Ga8", "bonds_angstrom": {"O253": 1.824, "O235": 1.85, "O112": 1.859, "O119": 1.904}, "bond_angles_degrees": [93.1, 105.4, 106.3, 115.7, 116.5, 119.0], "iao_charge": 1.15, "iao_charge_in_the_clean_stack": 1.08}, {"atom": "O211", "bonds_angstrom": {"Ga29": 1.82, "Zn47": 1.929, "In26": 2.161}, "bond_angles_degrees": [90.9, 105.1, 123.6], "iao_charge": -0.96, "iao_charge_in_the_clean_stack": -0.91}, {"atom": "In23", "bonds_angstrom": {"O259": 2.098, "O113": 2.105, "O114": 2.196, "O196": 2.235, "O90": 2.262, "O212": 2.481}, "iao_charge": 1.19, "iao_charge_in_the_clean_stack": 1.18}], "new_bonds_angstrom": {"Ga3–O78": 2.02, "Zn42–O101": 2.01, "Zn51–O95": 2.27, "Zn57–O117": 2.11, "Zn60–O237": 1.97, "O73–Hf164": 2.67, "O76–Sn261": 2.07, "O82–Sn261": 2.08, "O182–Sn261": 2.11, "O195–Sn261": 2.03, "O218–Sn261": 2.02, "O237–Sn261": 2.15}, "broken_bonds_angstrom": {"Ga2–O195": 2.52, "Ga3–O101": 2.83, "Ga8–O211": 3.16, "In23–O91": 2.81, "Zn41–O76": 3.28, "Zn42–O112": 3.9, "Zn57–O237": 2.85, "Zn60–O82": 2.32, "Zn60–O259": 3.33, "O109–Hf147": 3.12, "O117–Hf164": 2.85}, "largest_move_of_a_host_atom_angstrom": {"within 5 Å": 1.18, "beyond": 1.6}, "included_correction_for_periodic_images_eV": 0.05, "near_atoms_angstrom": {"Sn261": [0.0, 0.0, 0.0], "O218": [-0.3, -0.53, -1.93], "O195": [0.73, -1.81, 0.57], "O76": [1.78, 1.03, -0.25], "O82": [-1.52, 1.29, -0.59], "O182": [0.58, 0.38, 2.0], "O237": [-1.74, -0.64, 1.08], "Zn60": [-2.36, 1.17, 1.57], "Zn55": [1.82, 2.04, 1.4], "Ga20": [-2.02, 0.37, -2.35], "Hf144": [-1.25, -2.6, 1.48], "Hf143": [1.63, -1.32, 2.54], "O212": [-1.59, -2.85, -0.66], "Ga5": [1.05, -1.11, -3.13], "Zn58": [-1.21, 3.16, -1.03], "O250": [1.77, 0.73, -3.04], "Ga19": [2.95, 1.44, -1.69], "Ga2": [0.11, -3.6, -1.07], "O249": [0.68, -3.05, -2.85], "O112": [-2.58, -1.34, -3.09], "O91": [-0.04, -4.29, 0.87], "O259": [-1.46, 4.21, 0.57], "O105": [2.83, -1.83, -3.23], "O78": [1.99, -4.13, -0.93], "O113": [-2.65, -4.1, 1.48], "Ga3": [2.58, -3.74, -2.82], "In26": [4.71, -1.58, -2.09], "O90": [-0.56, -5.26, -1.59], "In23": [-2.43, -5.16, -0.33], "O196": [-3.73, -4.13, -1.82], "Zn42": [0.27, -3.27, -4.93], "Ga8": [-2.92, -1.93, -4.82], "Zn47": [3.77, -1.16, -4.82], "O235": [-1.68, -3.26, -5.14], "O95": [4.5, -3.71, -2.51], "Ga29": [-5.31, 1.13, -3.41], "O114": [-4.3, 4.82, 0.19], "O253": [-2.83, -0.46, -5.89], "O80": [2.2, 5.43, -3.1], "O211": [5.37, -0.59, -3.9], "O101": [2.1, -3.74, -5.61], "O119": [-4.4, -3.12, -5.01], "Ga22": [1.86, -3.25, -7.35], "Zn45": [3.35, -5.29, -6.05]}}, "higher_forms_without_the_electronic_search": {"HSE06": [{"eV_higher": 0.3, "net_spin_moment_mu_B": 0, "new_bonds_angstrom": {"O76–Sn261": 2.13, "O82–Sn261": 2.08, "O182–Sn261": 2.06, "O195–Sn261": 2.05, "O218–Sn261": 2.02, "O237–Sn261": 2.13}, "broken_bonds_angstrom": {"Ga2–O195": 2.42, "Zn41–O76": 3.45}}], "r²SCAN": [{"eV_higher": 0.04, "net_spin_moment_mu_B": 0, "new_bonds_angstrom": {"Zn57–O117": 2.14, "Zn60–O237": 1.95, "O76–Sn261": 2.11, "O82–Sn261": 2.09, "O182–Sn261": 2.09, "O195–Sn261": 2.04, "O218–Sn261": 2.02, "O237–Sn261": 2.18}, "broken_bonds_angstrom": {"Zn41–O76": 3.16, "Zn42–O112": 2.55, "Zn57–O237": 2.83, "Zn60–O259": 3.27, "O109–Hf147": 3.09}}, {"eV_higher": 0.12, "net_spin_moment_mu_B": 0, "new_bonds_angstrom": {"O82–Sn261": 2.03, "O182–Sn261": 2.02, "O195–Sn261": 2.05, "O218–Sn261": 2.01, "O237–Sn261": 2.01}}]}}], "charges_tried_and_not_held": {"HSE06": {"0": "an electron lay in the stack's own empty states, wholly or in part"}, "r²SCAN": {"0": "an electron lay in the stack's own empty states, wholly or in part"}}, "agreement_of_the_functionals": {"formation_energies_of_one_sign": "1 of 1"}, "run_times": ["r²SCAN relaxation in our DFT code, 9 runs (260 atoms): 166 to 854 s each on 16 vCPUs (AMD EPYC, Intel Xeon).", "search of the defect's forms with the learned potential PET-MAD, 2 runs (260 atoms): 374 to 442 s each on 16 vCPUs (AMD EPYC).", "r²SCAN single point with a search for lower states in our DFT code, 2 runs (260 atoms): 190 to 201 s each on 32 vCPUs (AMD EPYC).", "r²SCAN rough single points on the proposed forms in our DFT code, 2 runs (260 atoms): 50 to 304 s each on 16 vCPUs (AMD EPYC, Intel Xeon).", "relaxations with a learned potential, and not DFT, 2 runs (260 atoms): 9 s each on one shared H100.", "HSE06 relaxation in our DFT code (260 atoms): 405 s on 32 vCPUs (AMD EPYC).", "HSE06 single point with a search for lower states in our DFT code (260 atoms): 1,134 s on 32 vCPUs (AMD EPYC).", "HSE06 relaxation in our DFT code, 4 runs (260 to 520 atoms): 23 to 54 s each on one H200.", "HSE06 single point with a search for lower states in our DFT code (260 atoms): 66 s on one H200.", "HISS single point with a search for lower states in our DFT code (260 atoms): 78 s on one H200.", "HISS single point with a search for lower states in our DFT code (260 atoms): 1,857 s on 32 vCPUs (Intel Xeon).", "TASK single point with a search for lower states in our DFT code, 2 runs (260 atoms): 219 to 508 s each on 32 vCPUs (AMD EPYC, Intel Xeon).", "HSE06 relaxation in our DFT code (520 atoms): 81 s on one H100."]}